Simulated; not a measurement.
{"subject": "Diffusion of one Ag adatom on Ti(0001) under 1.5% of biaxial tension", "series": ["Adatoms on Ti(0001) under 1.5% of biaxial tension, in which the adatom changes", "Ag adatoms on Ti(0001), under strain, in which the biaxial strain changes"], "substrate": "The cell has Ti₆₄ and one adatom, in 11.78 × 11.78 Å at 60°, and is 22.2 Å high. It was cut from the hcp crystal (a = 2.901 Å in PBEsol, and r²SCAN+rVV10's c/a of 1.580), with close-packed rows along x, and its lowest 32 atoms are held. In PBEsol the slab's moments of over 0.3 μB are all parallel. The clean slab was relaxed in each semilocal method, also from one random shake, which found nothing lower by over 0.02 eV. No other reconstruction was tried, whatever the real face does.", "method": {"PBEsol": "Plane-wave PAW in the DFT code, with a cutoff of 420 eV (the middle of a smooth one), 3 × 3 k-points centred on Γ, Gaussian smearing of 0.15 eV extrapolated to zero, and a dipole correction. Spin is collinear, with a free moment. Each site and saddle is converged to 0.03 eV/Å on DFT's own forces, and each saddle's DFT curvature along its path is negative or nearly zero, unless a doubt says otherwise. Forces had an SCF tolerance of 1e-6 eV an atom, which is looser than the default. Each energy had the default, and the program's search for lower electronic states. In a magnetic slab that search keeps the order of the slab's moments.", "r²SCAN+rVV10": "Converged in the same way at its own lattice constant (+0.9%), with a cutoff of 450 eV. Its points began at PBEsol's, and it had no search of its own for other sites or paths.", "RPBE": "Converged in the same way at its own lattice constant (+2.3%), with a cutoff of 420 eV. PBEsol's points didn't give its barriers, so it had a search of its own, from those paths.", "search": "The learned potential PET-MAD-S v1.6.0, corrected to this case's 17 PBEsol points, proposed the structures. From 6 unlike places it found 2 sites and traced 2 paths between sites, and 4 exchanges with one surface atom, of which DFT followed the lowest if it came within about 0.6 eV of the hops. Every energy here is DFT's, but which sites a saddle joins, and the stability of each point in other directions, rest on that corrected potential. An exchange that DFT didn't follow can still end far below the adatom's lowest site.", "left_out": "The energies have no zero-point or thermal part, and no spin–orbit coupling. The cell is neutral, and the surface has no defects but those named."}, "known_errors": ["No measurement on a strained, capped, alloyed or partly covered metal was compared. Against 87 measured barriers on flat faces, mostly of metals, r²SCAN+rVV10's median error is 26% (0.08 eV), more often too high than too low, which misses our mark of 20%. Between cases that share an adatom or a substrate and differ by over 0.1 eV, it has the right order in 169 of 186 pairs, with a mean error of 47% of the mean difference. The measurements have errors too, and those of different laboratories sometimes differ severalfold. On the 67 that all three have, the median errors are 25% in r²SCAN+rVV10, 26% in PBEsol and 19% in RPBE.", "Against 26 measured adsorption energies of metal atoms, nearly all on metals, r²SCAN+rVV10's median error is 26% (0.53 eV; always guessing the measured median gives 15%), and it binds too strongly in 21. That misses our mark of 10%.", "A harder search from other starts, begun on another potential, was made for 24 random cases of this sort. It changed none of 31 barriers by over 0.03 eV, and 2 more had a value in only one of the searches. Rearranged structures are only met by chance, and it met one over 0.1 eV below the usual search's lowest in 1 of those cases. In one its lowest site was 1.6 eV (20%) higher.", "In 15 random cases on flat metals, two more layers with a finer k-mesh and more vacuum changed barriers by a mean of 0.01 eV (2% of their mean size) and at most 0.03 eV, and adsorption energies by a mean of 0.04 eV (1% or less of their mean size) and at most 0.14 eV. In 1 case the larger cell gave no barrier. In one more the two cells' lowest sites were unlike structures, 2.8 eV apart.", "In 11 random cases on flat metals, a wider cell changed barriers by a mean of 0.01 eV (3% of their mean size) and at most 0.07 eV, and adsorption energies by a mean of 0.04 eV (1% of their mean size) and at most 0.11 eV. In one more the two cells' lowest sites were unlike structures, 1.1 eV apart."], "meanings": "An adsorption energy is from the clean slab and the free atom, and is negative where the atom binds. A barrier for hopping is the highest saddle on the lowest route that was found from the adatom's lowest site to a copy of it, less that site's energy. A structure counts as rearranged, and not as a site, if an atom of the slab has left its place, or if the adatom lies over 2 Å below where it would touch the slab from above (by covalent radii).", "energies_eV": {"barrier for hopping, in the easiest direction": {"PBEsol": 0.047, "r²SCAN+rVV10": 0.05, "RPBE": 0.039}, "adsorption energy": {"PBEsol": -3.263, "r²SCAN+rVV10": -3.007, "RPBE": -2.389}}, "agreement_between_methods": ["The barrier for hopping spans 0.011 eV among these 3 methods, or 24% of their mean size.", "The adsorption energy spans 0.874 eV among these 3 methods, or 30% of their mean size.", "They agree on the sign of each energy that more than one of them gives."], "rates_per_second": {"about": "At 25, 100, 250 and 400 °C, for crossing one copy of that saddle from the site that its barrier counts from, by transition-state theory with no tunnelling or recrossing. Every method takes PBEsol's prefactors, which treat the adatom alone, on a held slab, as a quantum harmonic oscillator. The prefactors haven't been checked against measurements, and an error of 0.1 eV in a barrier changes a rate 49-fold at 25 °C and 5.6-fold at 400 °C.", "hopping, in the easiest direction": {"prefactor": "1.6e12, 1.6e12, 1.6e12, 1.6e12 (from vibrations of 1.7, 1.7 and 3.6 THz at the site, and 1.8 and 3.6 THz across the saddle)", "note": "The barrier is under 3 kT from 25 °C in PBEsol, r²SCAN+rVV10 and RPBE. The motion is then no longer by separate hops, and the rate is only a scale.", "PBEsol": "2.5e11, 3.6e11, 5.5e11, 7.0e11", "r²SCAN+rVV10": "2.2e11, 3.3e11, 5.2e11, 6.6e11", "RPBE": "3.4e11, 4.7e11, 6.6e11, 8.0e11", "fastest_over_slowest": "1.5, 1.4, 1.3, 1.2"}}, "routes_in_PBEsol": {"barrier for hopping, in the easiest direction": "Routes of this height span the whole plane. On the corrected potential one of them has 1 move, of 2.9 Å, and advances by (-1.5, 2.5) Å."}, "sites_and_saddles_in_PBEsol": {"lowest site": {"place": "an fcc hollow (above no atom of the second layer)", "nearest_neighbours_A": "1 Ti at 2.69, 2 Ti at 2.70", "height_over_the_clean_slab's_outermost_atom_A": 2.01, "most_displaced_atom_of_the_slab": "Ti, by 0.09 Å", "adatom's_Hirshfeld_moment_muB_along_the_top_layer's": 0.01, "change_in_the_work_function_eV": -0.11, "atoms_around_the_adatom_A": "Ag 0.00 0.00 0.00; Ti -0.01 -1.74 -2.06; Ti 1.51 0.89 -2.05; Ti -1.52 0.89 -2.05; Ti 2.91 -1.67 -1.94; Ti -2.92 -1.67 -1.94; Ti 0.00 3.38 -1.94"}, "saddle of the hop": {"energy_over_the_lowest_site_eV": 0.047, "place": "0.2 Å from an hcp hollow (above an atom of the second layer)", "nearest_neighbours_A": "2 Ti at 2.68, 1 Ti at 2.77", "height_over_the_clean_slab's_outermost_atom_A": 2.05, "most_displaced_atom_of_the_slab": "Ti, by 0.09 Å", "adatom's_Hirshfeld_moment_muB_along_the_top_layer's": 0.01, "change_in_the_work_function_eV": -0.1, "adatom's_rough_share_of_the_motion_along_the_path": 0.68, "atoms_around_the_adatom_A": "Ag 0.00 0.00 0.00; Ti 1.52 -0.66 -2.11; Ti -1.52 -0.66 -2.11; Ti 0.00 1.88 -2.03; Ti 0.00 -3.17 -1.97; Ti 2.94 1.89 -2.00; Ti -2.95 1.89 -2.00"}}, "in_the_other_searches": {"RPBE": {"lowest site": {"place": "an fcc hollow (above no atom of the second layer)", "nearest_neighbours_A": "3 Ti at 2.81", "size_of_the_adatom's_moment_muB": 0.1}, "saddle of the easiest hop": {"place": "a bridge", "nearest_neighbours_A": "2 Ti at 2.74, 1 Ti at 3.16", "size_of_the_adatom's_moment_muB": 0.1}}}, "clean_surface": {"work_function_eV": {"PBEsol": 4.42, "r²SCAN+rVV10": 4.02, "RPBE": 3.94}, "top_layer's_d_band_centre_from_the_Fermi_level_eV": {"PBEsol": {"Ti": 1.02}}, "largest_Hirshfeld_moment_of_an_atom_muB": {"PBEsol": 0.86, "r²SCAN+rVV10": 1.74, "RPBE": 1.25}}, "free_atom": {"moment_muB": {"PBEsol": 1.0, "r²SCAN+rVV10": 1.0, "RPBE": 1.0}}, "run_times": ["r²SCAN+rVV10 relaxation of a bulk metal in the DFT code (2 atoms): 12 s on 8 vCPUs (AMD EPYC).", "r²SCAN+rVV10 relaxation of a clean slab (64 atoms): 1,852 s on 16 vCPUs (AMD EPYC).", "PBEsol relaxation of a bulk metal in the DFT code (2 atoms): 9 s on 8 vCPUs (AMD EPYC).", "PBEsol relaxation of a clean slab, 2 runs (64 atoms): 82 to 551 s each on 16 vCPUs (Intel Xeon).", "search for sites and paths on the learned potential PET-MAD-S v1.6.0 (65 atoms): 443 s on 8 vCPUs (AMD EPYC).", "PBEsol single points that steer the search in the DFT code, 3 runs (65 atoms): 14 to 31 s each on one H100.", "search for sites and paths on the learned potential PET-MAD-S v1.6.0, corrected to the DFT points so far, 5 runs (65 atoms): 125 to 703 s each on 8 vCPUs (AMD EPYC, Intel Xeon).", "PBEsol points that settle a minimum, and its search for lower states, in the DFT code (65 atoms): 50 s on one H100.", "PBEsol points that settle a saddle, and its search for lower states, in the DFT code (65 atoms): 92 s on one H100.", "PBEsol single point of a clean slab, with the search for lower states, in the DFT code (64 atoms): 774 s on 16 vCPUs (Intel Xeon).", "PBEsol states of a free atom in the DFT code (1 atoms): 9 s on 8 vCPUs (AMD EPYC).", "PBEsol single points for the adatom's vibrations in the DFT code, 2 runs (65 atoms): 31 to 36 s each on one H100.", "r²SCAN+rVV10 single point of a clean slab, with the search for lower states, in the DFT code (64 atoms): 624 s on 16 vCPUs (Intel Xeon 6975P-C).", "r²SCAN+rVV10 states of a free atom in the DFT code (1 atoms): 28 s on 8 vCPUs (AMD EPYC).", "r²SCAN+rVV10 points that settle a minimum, and its search for lower states, in the DFT code (65 atoms): 63 s on one H100.", "r²SCAN+rVV10 points that settle a saddle, and its search for lower states, in the DFT code (65 atoms): 64 s on one H100.", "RPBE relaxation of a bulk metal in the DFT code (2 atoms): 9 s on 8 vCPUs (AMD EPYC).", "RPBE relaxation of a clean slab, 2 runs (64 atoms): 195 to 760 s each on 16 vCPUs (Intel Xeon, Intel Xeon Platinum 8488C).", "RPBE single point of a clean slab, with the search for lower states, in the DFT code (64 atoms): 773 s on 16 vCPUs (AMD EPYC).", "RPBE states of a free atom in the DFT code (1 atoms): 10 s on 8 vCPUs (AMD EPYC).", "RPBE points that settle a minimum, and its search for lower states, in the DFT code, 2 runs (65 atoms): 33 to 46 s each on one H100.", "RPBE points that settle a saddle, and its search for lower states, in the DFT code (65 atoms): 57 s on one H100.", "RPBE single points that steer the search in the DFT code (65 atoms): 16 s on one H100."]}